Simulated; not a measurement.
{"formula": "AlVF5", "space_group": "Immm", "property": "effective masses", "method": {"name": "r²SCAN+U without spin–orbit coupling or phonons, as the bare bands' conductivity masses, averaged over each edge's carriers at 300 K", "program": "The DFT code and BoltzTraP2 26.3.1"}, "notes": ["A carrier's mass is the harmonic mean over directions.", "The distance to the next band is the least at one k-point, among the states within 0.1 eV of the edge.", "A density-of-states mass is that of one band with both spins which would hold as many carriers.", "The moments are held in their order, which a real crystal may have lost at 300 K. Another order, even of nearly the same energy, can halve or double a heavy mass.", "Values are capped at 50 mₑ. A heavier mass is only rough, and the interpolation's noise can make it far too light.", "These masses can depend strongly on the U, and with the same U two codes differed by a quarter in one of our tests. Real carriers in such a crystal may hop as small polarons, which are left out.", "Coordinates of k are in the reciprocal axes of the conventional cell.", "The remaining notes are on the crystal's structure and ground state.", "In our tests on five chlorides and bromides, the gap in r²SCAN with a U was up to 1.5 eV too narrow. We have tested no fluoride, whose gap may be several eV too narrow.", "r²SCAN+U can choose the wrong magnetic order, or give one to a crystal that really has none."], "caution": "Some of these results are doubtful; see the notes after them.", "structure": {"cell": {"a": 3.542, "b": 6.204, "c": 7.599}, "sites": [["Al", "2a", 0, 0, 0], ["V", "2c", 0.5, 0.5, 0], ["F", "2b", 0, 0.5, 0.5], ["F", "4g", 0, 0.2962, 0], ["F", "4i", 0, 0, 0.2329]], "relaxed_in": "r²SCAN+U (U = 1 eV on V)", "starting_structure": "a calculated one from the Alexandria database"}, "values": {"electron_mass_mₑ": 8.2, "electron_masses_by_direction_mₑ": {"along a": 2.8, "along b": "over 50", "along c": "over 50"}, "electron_density_of_states_mass_mₑ": 15, "effective_density_of_conduction_states_at_300_K_per_cm3": 1.4e+21, "conduction_bottom_at": "zone-boundary point k = (0.5, 0, 0.5)", "distance_to_the_next_conduction_band_of_its_spin_eV": 0.56, "distance_to_the_conduction_bottom_of_the_other_spin_eV": 0.36, "hole_mass_mₑ": 18, "hole_masses_by_direction_mₑ": {"along a": 7.2, "along c": "over 50", "along b": "over 50"}, "hole_density_of_states_mass_mₑ": 13, "effective_density_of_valence_states_at_300_K_per_cm3": 1.2e+21, "valence_top_at": "zone-boundary point k = (0, 0, 1)", "distance_to_the_next_valence_band_of_its_spin_eV": 0.06, "distance_to_the_valence_top_of_the_other_spin_eV": "over 3"}, "ground_state": {"method": "r²SCAN+U", "program": "dft", "energy_above_hull_meV_per_atom": 34, "magnetic_order": "ferromagnetic", "kind_of_order_is_decided_in_this_method": false}, "notes_on_the_results": {"notes": ["Electrons, whose edge lies at the zone-boundary point k = (0.5, 0, 0.5): 2.78 mₑ along a, 250 along b and 1400 along c, with a harmonic mean of 8.24. Their density-of-states mass, that of one band with both spins which would hold as many carriers as all their valleys do, is 14.9 mₑ. At the edge's own wavevector, the next band of its spin lies 1.05 eV higher. Among the states within 0.1 eV of the edge, that vertical distance falls to about 0.56 eV. The other spin's edge lies about 0.36 eV higher.", "Holes, whose edge lies at the zone-boundary point k = (0, 0, 1): 7.21 mₑ along a, 61 along c and 120 along b, with a harmonic mean of 18.3. Their density-of-states mass, that of one band with both spins which would hold as many carriers as all their valleys do, is 12.9 mₑ. At the edge's own wavevector, the next band of its spin lies 0.25 eV lower. Among the states within 0.1 eV of the edge, that vertical distance falls to about 0.06 eV. The other spin's edge lies about 4.53 eV lower.", "HSE06 puts the conduction bottom at Γ, so the electrons' masses may differ from these.", "The remaining notes are on the crystal's structure and ground state.", "The magnetic order is undecided, since the lowest states are too close to rank with confidence."], "on_the_method": {"known_error": "We have no test on magnets or on bands as narrow as its electrons' and holes', whose masses depend strongly on the functional and the U, and whose real carriers often hop as small polarons."}}, "run_times": {"this_property": ["r²SCAN+U single point with band energies, 4 runs (7 atoms, 576 k-points, spin-polarised): from 7 s (bands at 120 k-points) to 11 s (bands at 320 k-points) on 16 vCPUs (AMD EPYC), summing to 40 s.", "r²SCAN+U single point with band energies, 2 runs (7 atoms, 576 k-points, spin-polarised): 13 s (bands at 1 k-point) and 15 s (bands at 48 k-points) on 4 vCPUs (AMD EPYC).", "BoltzTraP2, band interpolation and Boltzmann transport (7 atoms, 5 bands, 437 irreducible k-points): 12 s on 4 vCPUs (AMD EPYC).", "Together these used 13 vCPU-minutes."]}}